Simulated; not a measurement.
{"formula": "C12H8N2O4S3", "space_group": "P-1", "property": "orbital make-up of the electronic states", "method": {"name": "r²SCAN+rVV10, with Löwdin's projections of the states", "program": "our DFT code", "known_error": "In our tests on 61 crystals, our DFT code and VASP agreed within 0.05 eV on a centre and 1 point on a share nine times in ten, but another choice of orbitals often changes a share by 10 to 60% of itself, and typically moves a centre by 0.1 eV, or by 0.3 for an early metal's d and 0.7 for a metal's p."}, "notes": ["Our DFT code projects the states on free atoms' orbitals, made orthogonal by Löwdin's method, and our own script averages over energy, so counts and shares are approximate.", "A shell's centre is the mean energy of the middle 80% of its filled states, over all its element's atoms, and its marks are the means around their 10% and 90% points. Its count includes its share of the bonds, so a formally empty shell has one too.", "What a shell has below the lowest energy that is counted, as in the 2s bands of N, O and F, is left out, so its count can be short.", "Energies are from the valence-band top, and states are counted down to −12 eV. A shell may have gaps between its marks, so its centre is a mean and needn't be a level. Weight in a distant band can pull a mark far out, and the centre too.", "The shares of the highest filled and the lowest empty state are means over any states that are degenerate with them. Those within 0.3 eV can differ, since a flatter band nearby can outweigh that state.", "The rest of the states lies in shells that aren't named, such as most elements' outer s, or in no orbital, as between the atoms.", "The remaining notes are on the crystal's structure and ground state.", "In a crystal of molecules, the gap in r²SCAN+rVV10 was typically 35 to 45% narrower than by G₀W₀ in our tests."], "structure": {"cell": {"a": 7.734, "b": 7.823, "c": 12.749, "alpha": 72.47, "beta": 75.23, "gamma": 62.25}, "sites": [["C", "2i", 0.0748, 0.2701, 0.4756], ["C", "2i", 0.0762, 0.395, 0.3712], ["C", "2i", 0.115, 0.1757, 0.1435], ["C", "2i", 0.1542, 0.0421, 0.0794], ["C", "2i", 0.1695, 0.3298, 0.0967], ["C", "2i", 0.2233, 0.2014, 0.5427], ["C", "2i", 0.2279, 0.4535, 0.3302], ["C", "2i", 0.2442, 0.0634, 0.9705], ["C", "2i", 0.2604, 0.3514, 0.9871], ["C", "2i", 0.2995, 0.2194, 0.9206], ["C", "2i", 0.3761, 0.2609, 0.4979], ["C", "2i", 0.3787, 0.3837, 0.3939], ["H", "2i", 0.0459, 0.5544, 0.674], ["H", "2i", 0.0443, 0.1584, 0.2286], ["H", "2i", 0.1144, 0.9185, 0.1145], ["H", "2i", 0.1434, 0.4375, 0.1423], ["H", "2i", 0.2313, 0.5518, 0.2498], ["H", "2i", 0.2746, 0.9552, 0.9239], ["H", "2i", 0.4961, 0.2106, 0.5445], ["H", "2i", 0.5006, 0.4253, 0.3628], ["O", "2i", 0.096, 0.8872, 0.3915], ["O", "2i", 0.2163, 0.721, 0.5457], ["O", "2i", 0.2811, 0.6255, 0.0053], ["O", "2i", 0.3792, 0.5458, 0.8447], ["N", "2i", 0.0894, 0.7818, 0.4857], ["N", "2i", 0.3101, 0.5177, 0.9437], ["S", "2i", 0.2109, 0.055, 0.6786], ["S", "2i", 0.4142, 0.2505, 0.7811], ["S", "2i", 0.4658, -0.0013, 0.7331]], "relaxed_in": "r²SCAN+rVV10", "starting_structure": "a measured one from the Crystallography Open Database"}, "values": {"filled_shells": {"C 2p": {"electrons_per_atom": 2.7, "centre_eV": -4.78, "lower_mark_eV": -9.4, "upper_mark_eV": -1.2}, "H 1s": {"electrons_per_atom": 0.7, "centre_eV": -5.69, "lower_mark_eV": -9.6, "upper_mark_eV": -3.3}, "O 2p": {"electrons_per_atom": 4.4, "centre_eV": -3.74, "lower_mark_eV": -8.5, "upper_mark_eV": -1.4}, "N 2p": {"electrons_per_atom": 1.8, "centre_eV": -8.06, "lower_mark_eV": -8.7, "upper_mark_eV": -6.5}, "S 3p": {"electrons_per_atom": 3.8, "centre_eV": -2.82, "lower_mark_eV": -6.7, "upper_mark_eV": -0.3}}, "shares_within_0.3_eV_of_the_valence_band_top_percent": {"S 3p": 53, "C 2p": 38, "O 2p": 6, "N 2p": 1, "the rest": 2}, "shares_within_0.3_eV_of_the_conduction_band_bottom_percent": {"O 2p": 39, "C 2p": 29, "N 2p": 24, "S 3p": 4, "the rest": 3}, "shares_of_the_highest_filled_state_percent": {"S 3p": 48, "C 2p": 45, "O 2p": 5, "N 2p": 1, "the rest": 1}, "shares_of_the_lowest_empty_state_percent": {"O 2p": 40, "C 2p": 31, "N 2p": 24, "S 3p": 3, "the rest": 3}}, "ground_state": {"method": "r²SCAN+rVV10", "program": "our DFT code", "energy_above_hull_meV_per_atom": 446, "magnetic_order": "none"}, "notes_on_the_results": {"notes": ["The remaining notes are on the crystal's structure and ground state.", "Its volume ends 7% smaller than in the measured structure from which it began. The calculation leaves out thermal and zero-point expansion."]}, "run_times": {"this_property": ["Our DFT code, r²SCAN+rVV10 single point with density of states (58 atoms, 48 k-points, 320-point k-mesh for the density of states): 4.4 min on 16 vCPUs (Intel Xeon)."]}}